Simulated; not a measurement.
{"formula": "Mg2Ge", "space_group": "Fm-3m", "property": "sound speeds, the Debye temperature, and rough estimates of the thermal conductivity", "method": {"name": "Christoffel's equation for sound, starting from the crystal as relaxed in SCAN", "program": "VASP 6.6.1", "run_in": "SCAN", "by_quantity": ["Debye temperature, longitudinal speed of sound, transverse speed of sound: SCAN, from the elastic constants"], "in_general": "The elastic constants, from strained cells in the ground state's own method, give the speeds and the Debye temperature. Cahill's model gives the conductivity of a glass, and Slack's formula a rough one for the crystal, with no scattering calculated and the anharmonicity guessed from Poisson's ratio. In our test on 51 measured crystals, with r²SCAN's elastic constants, Slack's was typically off by a factor of 2.6, either way. The ground state's own program gives the stresses. Our own scripts fit the elastic constants to them, and apply the published formulas."}, "structure": {"cell": {"a": 6.342}, "sites": [["Mg", "8c", 0.25, 0.25, 0.25], ["Ge", "4a", 0, 0, 0]], "relaxed_in": "SCAN", "starting_structure": "a measured one from the Crystallography Open Database"}, "values": {"longitudinal_sound_speed_of_a_polycrystal_in_km/s": 6.27, "shear_sound_speed_of_a_polycrystal_in_km/s": 3.99, "Debye_mean_of_the_sound_speeds_in_km/s": 4.38, "highest_sound_speed_in_any_direction_in_km/s": 6.3, "lowest_sound_speed_in_any_direction_in_km/s": 3.96, "acoustic_impedance_of_a_polycrystal_in_MRayl": 19.8, "Debye_temperature_from_the_elastic_constants_in_K": 471, "least_lattice_thermal_conductivity_at_300_K_by_Cahill's_model_in_W/(m_K)": 0.91, "lattice_thermal_conductivity_at_300_K_by_Slack's_formula_in_W/(m_K)": 48.1}, "notes_on_the_results": {"notes": ["Sound, from the elastic constants by VASP's SCAN: in a polycrystal 6.27 km/s lengthwise and 3.99 in shear, from a bulk modulus of 57.0 GPa, a shear modulus of 50.2 GPa and a density of 3.16 g/cm³. Its acoustic impedance is 19.8 MRayl.", "The three waves' speeds in km/s are 6.30, 3.96 and 3.96 along a. Over all directions they range from 3.96 to 6.30.", "Debye temperature: 471 K, from a mean speed of 4.38 km/s, which is over the single crystal's directions and weights the slowest waves most.", "Cahill's model gives 0.91 W/(m K) at 300 K for the conductivity that its lattice would have as a glass, which is roughly the least that it could have.", "Slack's formula gives 48 W/(m K) at 300 K, for 3 atoms in the primitive cell and a Grüneisen parameter of 1.14, which is only guessed from Poisson's ratio, 0.16. No scattering of phonons was calculated."]}, "run_times": {"this_calculation": ["The learned potential PET-OMat, finite-difference Hessian to precondition DFT's relaxation, 2 runs (3 atoms): 9 to 10 s each on 4 vCPUs (Intel Xeon).", "VASP, SCAN relaxation in a fixed cell for the elastic constants, 2 runs (3 atoms, 9×9×9 k-mesh, 2 steps): 80 to 93 s each on 16 vCPUs (Intel Xeon).", "Together these used 47 vCPU-minutes."]}}